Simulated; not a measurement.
{"formula": "Ni9CuZn2", "space_group": "P4/mmm", "property": "orbital make-up of the electronic states", "method": {"name": "r²SCAN, with Löwdin's projections of the states", "program": "our DFT code", "known_error": "In our tests on 61 crystals, our DFT code and VASP agreed within 0.05 eV on a centre and 1 point on a share nine times in ten, but another choice of orbitals often changes a share by 10 to 60% of itself, and typically moves a centre by 0.1 eV, or by 0.3 for an early metal's d and 0.7 for a metal's p."}, "notes": ["Our DFT code projects the states on free atoms' orbitals, made orthogonal by Löwdin's method, and our own script averages over energy, so counts and shares are approximate.", "A shell's centre is the mean energy of the middle 80% of its filled states, over all its element's atoms, and its marks are the means around their 10% and 90% points. Its count includes its share of the bonds, so a formally empty shell has one too.", "In our tests against measurement (in arXiv:1505.05245 and arXiv:2007.11150), r²SCAN put the d states of Zn and Cd 1.6 to 3.2 eV too high.", "Energies are from the Fermi level, and states are counted down to −12 eV, or −17 for Zn 3d. A shell may have gaps between its marks, so its centre is a mean and needn't be a level. Weight in a distant band can pull a mark far out, and the centre too.", "Densities of states are of both spins, and are converged to about 5%, except beside narrow peaks and in dips. Those at the Fermi level are averaged over about 0.1 eV, so beside a steep edge they take in its tail.", "The rest of the states lies in shells that aren't named, such as most elements' outer s, or in no orbital, as between the atoms. Most metals' empty p shells aren't projected on, so their neighbours' counts and shares take in part of that weight.", "The remaining notes are on the crystal's structure and ground state.", "r²SCAN can give a metal moments that are too large, or that the real one lacks, and can choose the wrong order."], "structure": {"cell": {"a": 3.521, "c": 10.552}, "sites": [["Ni", "1a", 0, 0, 0], ["Ni", "2e", 0, 0.5, 0.5], ["Ni", "2g", 0, 0, 0.3321], ["Ni", "4i", 0, 0.5, 0.1642], ["Cu", "1c", 0.5, 0.5, 0], ["Zn", "2h", 0.5, 0.5, 0.3323]], "relaxed_in": "r²SCAN", "starting_structure": "a calculated one from the Alexandria database"}, "values": {"filled_shells": {"Ni 3d": {"electrons_per_atom": 8.9, "centre_eV": -1.9, "lower_mark_eV": -3.8, "upper_mark_eV": -0.6}, "Cu 3d": {"electrons_per_atom": 9.7, "centre_eV": -3.18, "lower_mark_eV": -4.4, "upper_mark_eV": -1.3}, "Zn 3d": {"electrons_per_atom": 10.0, "centre_eV": -7.31, "lower_mark_eV": -7.5, "upper_mark_eV": -6.5}}, "states_at_the_fermi_level_per_eV_per_atom": 0.69, "mean_states_per_eV_per_atom_in_ranges_from_the_fermi_level": {"−1.5 to 0 eV": 2.05, "−0.3 to 0 eV": 0.9, "0 to 0.3 eV": 0.66, "0 to 1.5 eV": 0.48}, "shares_at_the_fermi_level_percent": {"Ni 3d": 77, "Cu 3d": 3, "Zn 3d": 1, "the rest": 19}, "states_at_the_fermi_level_per_eV_per_atom_of_its_element": {"Ni 3d": 0.71, "Cu 3d": 0.26, "Zn 3d": 0.021}}, "ground_state": {"method": "r²SCAN", "program": "our DFT code", "energy_above_hull_meV_per_atom": 33, "magnetic_order": "ferromagnetic"}, "notes_on_the_results": {"notes": ["Within 1.5 eV of the Fermi level the density of states, per eV and atom and averaged over about 0.1 eV, is highest (2.66) at −0.95 eV. Within 1.5 eV of the Fermi level it is lowest (0.24) at +1.30 eV."]}, "run_times": {"this_property": ["Our DFT code, r²SCAN single point with density of states (12 atoms, 400 k-points, 2,527-point k-mesh for the density of states, spin-polarised): 65 s on 16 vCPUs (AMD EPYC)."]}}